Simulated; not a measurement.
{"formula": "SrMn5Cl12", "space_group": "C2/m", "property": "a calculation that gave no result", "of": {"calculation": "magnetocrystalline anisotropy", "settings": {"functional": "r2SCAN", "self-consistent": false}}, "method": {"name": "magnetocrystalline anisotropy, for the crystal as relaxed in r²SCAN+U+rVV10 (U = 1.7 eV on Mn)", "program": "dft"}, "notes": ["The remaining notes are on the crystal's structure and ground state.", "In our tests on five chlorides and bromides, the gap in r²SCAN with a U was up to 1.5 eV too narrow.", "r²SCAN+U+rVV10 can choose the wrong magnetic order, or give one to a crystal that really has none."], "caution": "The crystal's structure or ground state is in some doubt; see the notes after the results.", "structure": {"cell": {"a": 6.573, "b": 11.384, "c": 11.789, "beta": 100.71}, "sites": [["Sr", "2a", 0, 0, 0], ["Mn", "2d", 0, 0.5, 0.5], ["Mn", "4g", 0, 0.3333, 0], ["Mn", "4h", 0, 0.1666, 0.5], ["Cl", "4i", 0.1263, 0, 0.3821], ["Cl", "4i", 0.3285, 0, 0.8739], ["Cl", "8j", 0.1289, 0.3339, 0.3849], ["Cl", "8j", 0.2274, 0.1853, 0.1262]], "relaxed_in": "r²SCAN+U+rVV10 (U = 1.7 eV on Mn)", "starting_structure": "a calculated one from the Alexandria database"}, "ground_state": {"method": "r²SCAN+U+rVV10", "program": "dft", "energy_above_hull_meV_per_atom": 36, "magnetic_order": "ferrimagnetic", "kind_of_order_is_decided_in_this_method": false}, "notes_on_the_results": {"notes": ["The anisotropy is not settled, since the spins' response to spin–orbit coupling comes out unstable. An unstable response may be the method's fault, or the calculated collinear order may be no minimum.", "The remaining notes are on the crystal's structure and ground state.", "The magnetic order is undecided, since the lowest states are too close to rank with confidence."]}, "run_times": {"this_calculation": ["r²SCAN single point with force-theorem magnetic anisotropy, stopped by an error, 3 runs (18 atoms, 24 k-points, spin-polarised): 28 s to 2.2 min each on 16 vCPUs, summing to 3.7 min."]}}